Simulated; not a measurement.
{"reaction": "SiH3(NSi2H6) + H2O → SiH2(NSi2H6)(OH) + H2", "what": "Exchange of H in trisilylamine (TSA) with H2O, in the gas", "ligands": {"NSi2H6": "disilylamido", "OH": "hydroxo"}, "about": "Each species is calculated as one uncharged molecule in vacuum, in its lowest form found, whatever its form in a real solid, liquid or vapour. Molecules are chosen to fill series, and some have never been made.", "series": ["Exchange of H in SiH3Z with H2O, in the gas", "Exchange of H in SiH3(NSi2H6) with a co-reactant, in the gas"], "method": {"program": "The DFT code, in Gaussian basis sets, with all electrons and scalar relativity (X2C).", "structures": "Shapes, conformers and spins were searched with the learned potential OrbMol-v2. The lowest few of each spin were then relaxed in PBE0-D3(BJ), which also gave the harmonic vibrations. That used x2c-TZVPPall on C and H, and the energies' basis on other atoms.", "energies": "Single points on those structures, each with a search for lower electronic states, in x2c-TZVPPall (quadruple zeta from K on) with added diffuse functions, and with no counterpoise correction. Open shells are unrestricted, and so is a singlet where that lowers it. Each species has the spin that is lowest in ωB97M-V, which is the main method. ωB97M(2) is a double hybrid.", "CCSD(T)": "On restricted Hartree–Fock orbitals, in x2c-TZVPPall, plus MP2's change on going to x2c-QZVPPall with added diffuse functions. Hf to Hg instead have cc-pwCVTZ-PP and cc-pwCVQZ-PP, with core potentials. The valence is correlated, with any shells just under it, and the rest is frozen. It isn't extrapolated to a complete basis.", "thermal_terms": "An ideal gas at 1 bar, of rigid rotors with PBE0-D3(BJ)'s unscaled harmonic vibrations. The entropy of modes under about 100 cm⁻¹ is damped by Grimme's formula. Only one conformer counts, so entropies and free energies of floppy molecules are rough. All the methods share these terms, and the spin–orbit shift.", "charges_and_bond_orders": "Intrinsic charges and spin populations come from the DFT code's own form of intrinsic atomic orbitals, and bond orders are Wiberg–Mayer indices in similar orbitals.", "spin_orbit_coupling": "Only degenerate radicals' first-order lowering is counted, from their PBE0 orbitals, or for a free atom from the DFT code's built-in PBE atom."}, "check_against_measurements": "On 30 measured exchange enthalpies (nearly all the mean, per ligand, of replacing all of a centre's halides, methyls or hydrides with HF or water), ωB97M-V is off by a mean of 5 kJ/mol (11%), and passes the marks that were set beforehand. Its changes between like molecules are 19% off, and 58 of the 58 clear ones have the right sign. The other methods' mean errors are PBE0-D3(BJ) 15% on 32, r²SCAN-D4 10% on 32, ωB97M(2) 9.7%, CCSD(T) 7.6%. Cases that the two ωB97M functionals were probably fitted to don't count for those.", "check_of_the_search": "Of 139 random reactions that were searched again, with 2.5 times the effort and other random starts, 0 of 263 species and 2 of 32 saddles came out over 4 kJ/mol lower. The largest fall in a barrier was 41 kJ/mol (13%). The reaction enthalpies moved by a mean of 0.1 kJ/mol (0.04%). That leaves out 1 whose repeat hadn't ended.", "products_less_reactants": {"enthalpy_at_298_K_kJ_per_mol": {"ωB97M-V": -95.0, "PBE0-D3(BJ)": -87.4, "r²SCAN-D4": -99.3, "ωB97M(2)": -94.3, "CCSD(T)": -95.8}, "agreement": "The 5 values agree on its sign. They span 12 kJ/mol, or 13% of ωB97M-V's.", "its_parts_kJ_per_mol": {"ωB97M-V electronic energy": -84.5, "spin–orbit shift": 0.0, "PBE0-D3(BJ) zero-point energy": -12.0, "heating to 298 K": 1.5}, "PBE0-D3(BJ)_entropy_at_298_K_J_per_mol_K": -22, "ωB97M-V_Gibbs_energy_at_1_bar_kJ_per_mol": {"298 K": -88, "500 K": -84, "700 K": -81}, "D3(BJ)_dispersion's_part_of_PBE0's_value_kJ_per_mol": -2.7}, "barrier": {"path": "One step, in the reactant's spin, in which one molecule of the co-reactant binds to the centre, and passes a hydrogen to the leaving ligand's donor atom. No other mechanism was searched, and one may be faster. Any complex of the two reactants isn't calculated here. Where a Lewis acid meets a base such as NH3 or H2O, the barrier from their complex can be higher by 100 kJ/mol or more.", "search": "It's the lowest found in 24 tries with the learned potential OrbMol-v2, refined in PBE0-D3(BJ). Only the potential's own saddle, which lies close by, was followed downhill to both sides.", "check_against_measurements": "This kind of step is unchecked, as the check had no such case. A check on 9 measured activation energies (of β-hydride elimination from alkyls of B, Al and Ga, and of the decay of SiH4, Si2H6 and GeH4) missed its marks, as only 5 gave a saddle in PBE0. With ωB97M-V added for such saddles, 9 of the same cases give one, and ωB97M-V is off by a mean of 10 kJ/mol (6.3%), and most on Si2H6, whose saddle lies under its products. Its changes between like molecules are 83% off, and too few are clear for a verdict.", "from_the_separate_reactants_to_the_saddle_without_tunnelling": {"enthalpy_at_298_K_kJ_per_mol": {"ωB97M-V": 127.6, "PBE0-D3(BJ)": 117.8, "r²SCAN-D4": 113.8, "ωB97M(2)": 134.7, "CCSD(T)": 138.1}, "agreement": "The 5 values agree on its sign. They span 24 kJ/mol, or 19% of ωB97M-V's.", "its_parts_kJ_per_mol": {"ωB97M-V electronic energy": 134.2, "spin–orbit shift": 0.0, "PBE0-D3(BJ) zero-point energy": 0.4, "heating to 298 K": -7.1}, "PBE0-D3(BJ)_entropy_at_298_K_J_per_mol_K": -154, "ωB97M-V_Gibbs_energy_at_1_bar_kJ_per_mol": {"298 K": 173, "500 K": 205, "700 K": 236}, "D3(BJ)_dispersion's_part_of_PBE0's_value_kJ_per_mol": -8.0}, "saddle_in_PBE0-D3(BJ)": {"imaginary_wavenumber_cm⁻¹": 1133, "breaking": [{"bond": "O–H", "length_Å": 1.11, "order": 0.5}, {"bond": "Si–H", "length_Å": 1.773, "order": 0.39}], "forming": [{"bond": "H–H", "length_Å": 1.17, "order": 0.26}, {"bond": "Si–O", "length_Å": 1.86, "order": 0.46}], "moving_hydrogen's_intrinsic_charge_e": 0.34, "centre's_intrinsic_charge_e": 0.99, "atoms_Å": "Si 0.000 0.000 0.000; H 0.992 -0.464 -0.997; H -1.161 0.430 -0.858; H 0.942 -0.846 1.242; Si -0.800 2.803 0.507; N 0.236 1.461 0.897; Si 1.476 1.509 2.118; H -2.229 2.423 0.662; H -0.499 3.911 1.448; H -0.600 3.282 -0.885; H 2.759 0.965 1.609; H 1.678 2.932 2.495; H 1.081 0.753 3.336; O -1.016 -1.387 0.710; H -0.097 -1.376 1.333; H -1.846 -1.139 1.133"}}, "rates": {"method": "Transition-state theory for this one path, with no tunnelling or recrossing, for a free precursor molecule in 100 Pa of the co-reactant. It's capped where the step or its reverse would outrun the collisions of hard spheres 5 Å across. Where the two bind by over about 90 kJ/mol, most of the precursor can be held as their complex, and reacts more slowly than this. It's the forward rate alone, in the high-pressure limit, so a small molecule at a reactor's pressure can be far slower, and a surface far faster. The rates aren't checked against measurements, and an error of 10 kJ/mol changes one 8-fold at 300 °C. The methods share their entropies, whose error can be tenfold too, and isn't in the spread.", "200 °C": {"log10_of_the_rate_per_s": {"ωB97M-V": -12.2, "PBE0-D3(BJ)": -11.1, "r²SCAN-D4": -10.6, "ωB97M(2)": -12.9, "CCSD(T)": -13.3}, "spread_across_methods_in_powers_of_ten": 2.7, "in_ωB97M-V": {"set_by": "the saddle", "ΔH_kJ_per_mol": 127, "log10_of_the_prefactor_of_exp(−ΔH/RT)_per_s": 1.9}}, "300 °C": {"log10_of_the_rate_per_s": {"ωB97M-V": -9.6, "PBE0-D3(BJ)": -8.7, "r²SCAN-D4": -8.4, "ωB97M(2)": -10.3, "CCSD(T)": -10.6}, "spread_across_methods_in_powers_of_ten": 2.2, "in_ωB97M-V": {"set_by": "the saddle", "ΔH_kJ_per_mol": 127, "log10_of_the_prefactor_of_exp(−ΔH/RT)_per_s": 2.0}}, "400 °C": {"log10_of_the_rate_per_s": {"ωB97M-V": -7.8, "PBE0-D3(BJ)": -7.1, "r²SCAN-D4": -6.8, "ωB97M(2)": -8.4, "CCSD(T)": -8.6}, "spread_across_methods_in_powers_of_ten": 1.9, "in_ωB97M-V": {"set_by": "the saddle", "ΔH_kJ_per_mol": 128, "log10_of_the_prefactor_of_exp(−ΔH/RT)_per_s": 2.1}}}, "species": [{"species": "SiH3(NSi2H6)", "name": "trisilylamine (TSA)", "formula": "H9NSi3", "spin": "singlet", "starts_relaxed": {"by the learned potential": 16, "by DFT, until clearly higher": 1}, "in_PBE0-D3(BJ)": {"bonds_to_the_centre": [{"ligand": "H", "count": 3, "distances_Å": {"Si–H": 1.487}, "bond_order": 0.94, "relaxed_force_constant_N_per_m": 280, "ligand's_intrinsic_charge_e": -0.13}, {"ligand": "NSi2H6", "count": 1, "distances_Å": {"Si–N": 1.735}, "bond_order": 0.85, "relaxed_force_constant_N_per_m": 389, "ligand's_intrinsic_charge_e": -0.38}], "angles_degrees": {"H–Si–H": [108, 109], "H–Si–N": [107, 111]}, "centre's_charge_e": {"intrinsic": 0.79, "Bader": 2.83}, "dipole_moment_D": 0.0, "highest_filled_level_eV": -7.68, "orbital_gap_eV": 7.14, "zero_point_energy_kJ_per_mol": 214.9, "entropy_at_298_K_J_per_mol_K": 361, "strongest_harmonic_infrared_bands_[cm⁻¹,km/mol]": [[938, 1090], [964, 394], [1016, 285], [2213, 455], [2220, 453]], "atoms_Å": "Si 0.000 0.000 0.000; H 1.149 -0.921 0.203; H -0.486 -0.125 -1.398; H -1.106 -0.387 0.913; Si -0.524 2.951 0.202; N 0.563 1.606 0.334; Si 2.214 1.868 0.798; H -1.846 2.410 -0.209; H -0.668 3.662 1.499; H -0.057 3.929 -0.814; H 3.154 1.410 -0.258; H 2.386 3.330 1.008; H 2.544 1.150 2.056"}}, {"species": "H2O", "name": "water", "formula": "H2O", "smiles": "O", "spin": "singlet"}, {"species": "SiH2(NSi2H6)(OH)", "name": "(disilylamino)(hydroxy)silane", "formula": "H9NOSi3", "spin": "singlet", "starts_relaxed": {"by the learned potential": 32, "by DFT, until clearly higher": 3}, "in_PBE0-D3(BJ)": {"bonds_to_the_centre": [{"ligand": "H", "count": 1, "distances_Å": {"Si–H": 1.477}, "bond_order": 0.9, "relaxed_force_constant_N_per_m": 292, "ligand's_intrinsic_charge_e": -0.15}, {"ligand": "H", "count": 1, "distances_Å": {"Si–H": 1.488}, "bond_order": 0.88, "relaxed_force_constant_N_per_m": 276, "ligand's_intrinsic_charge_e": -0.17}, {"ligand": "NSi2H6", "count": 1, "distances_Å": {"Si–N": 1.727}, "bond_order": 0.84, "relaxed_force_constant_N_per_m": 394, "ligand's_intrinsic_charge_e": -0.39}, {"ligand": "OH", "count": 1, "distances_Å": {"Si–O": 1.643}, "bond_order": 0.8, "relaxed_force_constant_N_per_m": 467, "ligand's_intrinsic_charge_e": -0.46}], "angles_degrees": {"H–Si–H": [112], "H–Si–N": [105, 111], "H–Si–O": [104, 111], "N–Si–O": [113]}, "centre's_charge_e": {"intrinsic": 1.17, "Bader": 2.98}, "dipole_moment_D": 1.17, "highest_filled_level_eV": -7.86, "orbital_gap_eV": 7.4, "zero_point_energy_kJ_per_mol": 233.2, "entropy_at_298_K_J_per_mol_K": 397, "strongest_harmonic_infrared_bands_[cm⁻¹,km/mol]": [[916, 249], [940, 620], [955, 222], [2211, 261], [2219, 294]], "atoms_Å": "Si 0.000 0.000 0.000; H -0.836 -0.363 -1.163; H 1.440 0.097 -0.361; Si -1.618 -1.797 1.798; N -0.083 -1.207 1.232; Si 1.383 -1.825 1.931; H -2.671 -1.235 0.916; H -1.878 -1.378 3.200; H -1.658 -3.281 1.746; H 2.258 -0.713 2.386; H 2.151 -2.659 0.972; H 1.003 -2.659 3.101; O -0.593 1.458 0.473; H -0.164 1.901 1.204"}}, {"species": "H2", "name": "hydrogen", "formula": "H2", "smiles": "[H][H]", "spin": "singlet"}], "run_times": ["search over shapes, conformers and spins, with the learned potential OrbMol-v2, 4 runs (2 to 14 atoms): 10 to 30 s each on 4 vCPUs (AMD EPYC).", "PBE0-D3(BJ) relaxations and vibrations, in the DFT code, 4 runs (2 to 14 atoms): 3 to 90 s each on 4 vCPUs (AMD EPYC).", "single points in four functionals, with PBE0's charges and bond orders, in the DFT code, 4 runs (2 to 14 atoms): 10 to 64 s each on 4 vCPUs (AMD EPYC).", "CCSD(T) in a triple-zeta basis, and MP2 in a quadruple-zeta one, in the DFT code, 3 runs (13 to 16 atoms): 15 to 50 s each on 16 vCPUs (AMD EPYC).", "CCSD(T) in a triple-zeta basis, and MP2 in a quadruple-zeta one, in the DFT code, 2 runs (2 to 3 atoms): 3 s each on 4 vCPUs (AMD EPYC).", "search for the saddle point, with the learned potential OrbMol-v2 (16 atoms): 201 s on 4 vCPUs (AMD EPYC).", "PBE0-D3(BJ) saddle search and vibrations, in the DFT code (16 atoms): 30 s on 8 vCPUs (AMD EPYC).", "single points in four functionals, with PBE0's charges and bond orders, in the DFT code (16 atoms): 39 s on 8 vCPUs (AMD EPYC)."]}